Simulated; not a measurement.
{"formula": "Na3GaF6", "space_group": "R-3", "property": "spin–orbit splittings at the band edges", "method": {"name": "r²SCAN with spin–orbit coupling", "program": "dft", "known_error": "In our tests on 11 semiconductors with no atom heavier than tellurium, r²SCAN's split-off energies were typically 5% under the measured ones (in Carrier and Wei, arXiv:cond-mat/0403409), while its gaps are usually too narrow, and its spin splittings have had only one test against measurement (Sakano et al., arXiv:1205.3005)."}, "notes": ["The bands, and so the gap, were made self-consistent with spin–orbit coupling, with no atom moved.", "The crystal has an inversion, which with time reversal keeps every level twofold, so no band's spins are split.", "Coordinates of k are in the reciprocal axes of the conventional cell.", "The remaining notes are on the crystal's structure and ground state.", "The gap of a halide in r²SCAN is typically 25 to 35% too narrow, by our tests."], "values": {"r²SCAN_gap_without_the_coupling_eV": 7.12, "r²SCAN_gap_with_the_coupling_eV": 7.11, "valence_top_at": "zone-boundary point k = (0, 0, 1.5)", "conduction_bottom_at": "Γ", "valence_spin_splitting_meV": 0, "valence_spin_splitting_coefficient_α_eV_Å": 0, "conduction_spin_splitting_meV": 0, "conduction_spin_splitting_coefficient_α_eV_Å": 0}, "structure": {"cell": {"a": 5.624, "c": 13.659}, "sites": [["Na", "3a", 0, 0, 0], ["Na", "6c", 0, 0, 0.2746], ["Ga", "3b", 0, 0, 0.5], ["F", "18f", 0.0439, 0.4151, 0.2483]], "relaxed_in": "r²SCAN", "starting_structure": "a calculated one from the Open Quantum Materials Database"}, "ground_state": {"method": "r²SCAN", "program": "dft", "energy_above_hull_meV_per_atom": 13, "magnetic_order": "none"}, "notes_on_the_results": {"notes": ["Without the coupling, neither edge is a threefold level that lies clear of the other bands, so no split-off energy is given.", "The remaining notes are on the crystal's structure and ground state.", "The crystal lies 13 meV per atom above another structure of this formula, one built by analogy with a form of Na₃AlF₆, in space group P2_1/c."]}, "run_times": {"this_property": ["r²SCAN+SOC single point with band energies (10 atoms, 4×4×4 k-mesh, with a search for the band edges over many further k-points): 5 s on 16 vCPUs (Intel Xeon)."]}}